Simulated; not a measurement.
{"film": "amorphous In–Zn oxide (In:Zn = 5:1)", "defect": "an added O₂ molecule", "series": "O₂ molecules in amorphous In–Zn oxide (In:Zn = 5:1), from site to site", "method": "Plane-wave PAW DFT in our DFT code, at the one k-point (¼, ¼, ¼) and at the film's own fixed lattice. r²SCAN found the structures, with the middle of a smooth cutoff at 330 eV in the searches and then at 540 eV. HSE06, DD-PBE0 and HISS are single points at those structures, at 510 eV. DD-PBE0 has 1/ε∞ = 0.244 of exact exchange, by the film's calculated ε∞, and HISS is a double range-separated hybrid. An even number of electrons was relaxed without spin, and then tested for a lower magnetic state in r²SCAN, but not in the hybrids. \"HSE06, relaxed\" is no single point, but has each structure converged again in HSE06. At each charge DFT relaxed starting structures about the site. Where a first round of those gave a form of the wanted sort, with an even number of electrons, a learned potential proposed more. The lowest form of that sort was taken, which needn't be the lowest in the cell. Where hops were searched, it then settled, step by step, into any lower minimum that it reaches with its charge kept, either over less than 0.2 eV or, if that minimum is no hop away, by a way no higher than its lowest hop. The film wasn't annealed about it. The two added O stay bonded: as a molecule at 0, a superoxide at −1 and a peroxide at −2. Unlike other even forms, the molecule was relaxed with spin, as a triplet, and has to keep at least 1.4 of its spin of 2 on its own atoms. Two separate added O may lie lower, and so may the charge −4, as two oxide ions. The first starts lay within about 3.5 Å of the chosen O, and were followed wherever they relaxed to. No dispersion correction was added, which would lower a molecule's energy in the film. Its turning and rattling are treated as harmonic vibrations, which is crude in a wide void. A formation energy has the Fermi level at the same method's conduction edge, counts O from ½O₂ at rest, and has Kumagai and Oba's correction for a charge's images. A level (q/q′) is the Fermi level at which those charges' lowest forms tie. Unless they say otherwise, levels are counted from the same method's conduction edge in the perfect cell, with its atoms at rest, so a positive one is in the band. The valence edge is that cell's highest filled level, and a level under it means that the holes would rather be in the band. Two charges' forms may lie at different places, and what is calculated from both then includes the energy of that move. The edges are from a 2×2×2 mesh through Γ. Electrons that spread over more than a quarter of the atoms are the band's, and give no value. Atoms' charges and spins, lengths and harmonic wavenumbers are r²SCAN's, the last with all but the defect's own atoms held. A free energy adds the ideal gases, those atoms' modes and an O₂'s spin states, less the chosen O's three modes for each O of the film that those atoms include or replace, and no other change in the film's vibrations or edges. To see whether the glass itself had relaxed, each of r²SCAN's forms was undone and relaxed, which can miss a gain. A form one hop away wasn't, and may include one. It's the end of a hop that was recorded, and others may end lower. In, Ga and Zn count as bonded to O, F or N within 2.65, 2.35 and 2.5 Å, and to Cl within 0.35 more. Two anions are bonded within 2.1 Å, or 2.3 with Cl. A metal's count of O leaves out an added O₂. Its bond to O is broken or made if it passes that length by 0.15 Å on both sides. Coordinates are in Å from the middle of the defect's anions, or from the O that has most of a lone hole, as are a form's distances to the chosen site and to other forms. The film's change leaves out any atom that is added or taken out, with its bonds.", "film's_making": "The film is modelled by 7 cubic, periodic and stoichiometric cells of 174 atoms, with no surface and no hydrogen of their own. A learned potential cooled each from a melt, at 30 K/ps from 1,900 to 700 K, at no pressure. Most compositions were cooled more slowly, but those like this one then tend to crystallise. 1 more of this film's cells was dropped for beginning to crystallise. r²SCAN relaxed the cells to zero pressure, though a cube keeps a shear stress of about 1 GPa, and aged them: it put a vacancy (neutral, and +2) or a proton at each O, or a hydride beside each metal atom, relaxed, undid that and relaxed again, and kept any form that was over 0.04 eV lower with no O–O or metal–metal bond. A wider search can still find lower ones. A sputtered or ALD film isn't made so, and its structure may differ.", "known_errors": "At 30 sites of ten such defects in three compositions, r²SCAN's search was repeated with up to twice the starts and other random shakes. Of their 55 forms, 51 kept their energy within 0.05 eV. The other four differed by 0.3 to 0.5 eV (20 to 35% of r²SCAN's mean gap), two each way, so a search can miss a lower form. In cells four times as large, relaxed again in r²SCAN at the lower cutoff and with no new search, 55 formation energies moved by 0.13 eV, and 39 levels by 0.12 (root mean squares; both about 9% of that gap). Those of charged added O, of two holes and of two trapped electrons moved by up to 0.5. At the same structures, 16 r²SCAN levels differed in VASP by 0.04 eV, and 47 formation energies by 0.08 (root mean squares; 3 and 6% of that gap). From each method's conduction edge, 27 two-electron levels of added O, and of N, F or Cl in an O's place, lay on average 0.60 eV higher in r²SCAN than in the RPA with G₀W₀'s edge, and 0.42 higher in HSE06 (20 and 14% of G₀W₀'s gap). DD-PBE0's and HISS's differed from the RPA's by 2 and 4% of it (root mean squares).", "lab_check": "No energy or level of this defect in an amorphous film was compared with a measurement, so those and their trends with composition are unchecked. We found no sound measured energy of a peroxide of In, Ga or Zn. In crystals, the enthalpies of making Li₂O₂, SrO₂ and BaO₂ from their metals' oxides and O₂ were compared with measured ones, at 298 K and with r²SCAN's harmonic modes. HSE06's were too high by 0.29 eV for each added O (a root mean square; 49% of their size), which misses our bar of 0.2 eV, DD-PBE0's by 49%, HISS's by 41% and r²SCAN's by 27%. HSE06's changes between metals were off by 17% of the measured changes, within our bar of 50%. HSE06's gap of amorphous InGaZnO₄ is 21% under measured ones, and DD-PBE0's and HISS's are 8 to 9% over.", "cell": {"atoms": "In60 Zn12 O102", "side_Å": 13.24, "film's_density_g/cm³": 6.63}, "site": "cell 6, site 87, an O that was chosen beside its cell's widest void", "cell's_gap_eV": {"r²SCAN": 1.03, "HSE06": 2.03, "DD-PBE0": 2.66, "HISS": 2.93, "HSE06, relaxed": 2.12}, "calculated_static_permittivity_in_the_correction": 15.4, "charges": [{"charge": "0", "starting_structures": "37, of which 8 shared their charge with a band, or had another spin on the molecule", "it_is": "a triplet O₂ molecule", "bonds": ["O–O at 1.224 Å"], "its_anions": [{"atom": "O", "its_metals_(and_how_many_O_each_has)": "In at 2.65 Å (5 O)", "Bader_charge_e": -0.13, "spin": 0.83}, {"atom": "O", "its_metals_(and_how_many_O_each_has)": "In at 2.54 Å (5 O)", "Bader_charge_e": -0.11, "spin": 0.84}], "from_the_chosen_site_Å": 2.27, "film's_change": {"furthest_move": "O by 1.19 Å", "move_over_0.5_Å": "4 O and 1 Zn", "bonds_broken": "4 In–O and 1 Zn–O", "bonds_made": "2 In–O and 1 Zn–O"}, "its_own_atoms'_wavenumbers_cm⁻¹": [1419, 258, 221, 160, 136, 106], "formation_energy_eV": {"r²SCAN": 0.57, "HSE06": 1.1, "DD-PBE0": 1.09, "HISS": 1.01, "HSE06, relaxed": 1.06}, "to_add_for_a_free_energy_eV": {"against": "0.2 bar of O₂", "100 °C": 0.64}}, {"charge": "−1", "starting_structures": "14", "it_is": "a superoxide ion", "bonds": ["O–O at 1.326 Å"], "its_anions": [{"atom": "O", "its_metals_(and_how_many_O_each_has)": "In at 2.40 Å (5 O), In at 2.47 Å (5 O)", "Bader_charge_e": -0.45, "spin": 0.43}, {"atom": "O", "its_metals_(and_how_many_O_each_has)": "In at 2.39 Å (5 O)", "Bader_charge_e": -0.4, "spin": 0.46}], "from_the_chosen_site_Å": 1.92, "film's_change": {"furthest_move": "O by 1.27 Å", "move_over_0.5_Å": "4 O and 1 Zn", "bonds_broken": "2 In–O and 1 Zn–O", "bonds_made": "2 In–O and 1 Zn–O"}, "atoms_within_3.5_Å_xyz": "O 0.13 -0.36 -0.54; O -0.13 0.36 0.54; In 2.07 0.57 -1.60; In -2.30 1.31 0.86; In -1.80 -1.67 -1.35; O -2.73 0.04 -0.81; O -1.16 -2.61 0.44; O 0.35 1.05 -2.69; O -1.36 2.51 -0.66; Zn 2.53 0.65 1.39; O 2.14 2.08 -0.04; O 3.09 -0.50 -0.08; O 1.24 0.38 2.85; In 0.43 3.07 0.52; In -1.84 1.40 -2.44; In 0.69 -3.29 -0.33; O -0.14 -2.66 -2.22", "its_own_atoms'_wavenumbers_cm⁻¹": [1158, 373, 274, 224, 216, 174], "highest_filled_Kohn–Sham_level,_where_it's_over_the_valence_edge_and_lies_at_the_defect,_from_the_conduction_edge_eV": {"r²SCAN": -0.63, "HSE06": -1.73, "DD-PBE0": -2.37, "HSE06, relaxed": -1.64}, "formation_energy_eV": {"r²SCAN": 0.07, "HSE06": 0.35, "DD-PBE0": 0.05, "HISS": -0.28, "HSE06, relaxed": 0.3}, "of_which_the_images'_correction_in_r²SCAN_eV": 0.08, "to_add_for_a_free_energy_eV": {"against": "0.2 bar of O₂", "100 °C": 0.7}}, {"charge": "−2", "starting_structures": "40", "it_is": "a peroxide ion", "bonds": ["O–O at 1.488 Å"], "its_anions": [{"atom": "O", "its_metals_(and_how_many_O_each_has)": "In at 2.34 Å (5 O), In at 2.37 Å (5 O), In at 2.38 Å (5 O)", "Bader_charge_e": -0.74}, {"atom": "O", "its_metals_(and_how_many_O_each_has)": "In at 2.23 Å (4 O)", "Bader_charge_e": -0.7}], "from_the_chosen_site_Å": 2.08, "film's_change": {"furthest_move": "O by 1.22 Å", "move_over_0.5_Å": "2 O and 1 In", "bonds_broken": "2 In–O", "bonds_made": "1 In–O"}, "atoms_within_3.5_Å_xyz": "O 0.08 -0.34 -0.66; O -0.08 0.34 0.66; In 1.83 1.00 -1.57; In -1.96 1.53 0.84; In -1.97 -1.22 -1.34; In 0.51 -2.66 -0.45; O -1.45 -2.37 0.42; Zn 2.31 1.17 1.36; O 2.96 0.02 -0.08; O -2.85 0.53 -0.81; O 0.16 1.60 -2.65; O 1.53 -2.36 1.39; O 1.96 2.58 -0.05; O 1.08 0.96 2.91; In 0.86 -1.14 2.96; O -0.43 -2.27 -2.38; O -1.45 2.99 -0.67", "its_own_atoms'_wavenumbers_cm⁻¹": [843, 394, 382, 279, 266, 193], "highest_filled_Kohn–Sham_level,_where_it's_over_the_valence_edge_and_lies_at_the_defect,_from_the_conduction_edge_eV": {"r²SCAN": -0.4, "HSE06": -1.42, "DD-PBE0": -2.06, "HISS": -2.42, "HSE06, relaxed": -1.34}, "formation_energy_eV": {"r²SCAN": 0.5, "HSE06": 0.69, "DD-PBE0": 0.11, "HISS": -0.35, "HSE06, relaxed": 0.59}, "of_which_the_images'_correction_in_r²SCAN_eV": 0.31, "to_add_for_a_free_energy_eV": {"against": "0.2 bar of O₂", "100 °C": 0.74}}], "between_the_charges'_forms_in_r²SCAN_Å": {"0 and −1": 0.4, "0 and −2": 0.5, "−1 and −2": 0.5}, "levels_from_the_conduction_edge_eV": {"(0/−2)": {"r²SCAN": -0.03, "HSE06": -0.21, "DD-PBE0": -0.49, "HISS": -0.68, "HSE06, relaxed": -0.23}, "(0/−1)": {"r²SCAN": -0.5, "HSE06": -0.75, "DD-PBE0": -1.04, "HISS": -1.3, "HSE06, relaxed": -0.75}, "(−1/−2)": {"r²SCAN": 0.44, "HSE06": 0.34, "DD-PBE0": 0.05, "HISS": -0.07, "HSE06, relaxed": 0.29}}, "correlation_energy_U,_the_second_electron's_level_less_the_first's_eV": {"r²SCAN": 0.94, "HSE06": 1.09, "DD-PBE0": 1.09, "HISS": 1.23, "HSE06, relaxed": 1.04}, "stablest_of_these_charges_at_the_conduction_edge,_before_any_hop": {"r²SCAN": "−1", "HSE06": "−1", "DD-PBE0": "−1", "HISS": "−2", "HSE06, relaxed": "−1"}, "those_methods_agree_on_it": false, "note_on_the_runs": "A run of rough relaxations has up to four, with the time of all and the steps of the longest.", "run_times": ["rough r²SCAN relaxations of a search, in our DFT code, 11 runs (174 to 176 atoms): 41 to 2,347 s each on 8 vCPUs (AMD EPYC, AMD EPYC 9755).", "rough r²SCAN relaxations of a search, in our DFT code, 30 runs (174 to 176 atoms): 86 to 2,670 s each on 4 vCPUs (AMD EPYC, Intel Xeon).", "relaxations with a learned potential, and not DFT, 2 runs (176 atoms): 7 to 8 s each on one shared H100.", "r²SCAN relaxation and single point, in our DFT code (176 atoms): 2,049 s on 16 vCPUs (Intel Xeon).", "single points in HSE06, DD-PBE0, HISS, with the search for lower states, in our DFT code, 4 runs (174 to 176 atoms): 40 to 326 s each on one H100.", "HSE06 relaxation and single point, in our DFT code, 4 runs (174 to 176 atoms): 23 to 104 s each on one H100.", "r²SCAN force constants by finite differences, in our DFT code, 4 runs (174 to 176 atoms): 295 to 2,260 s each on 8 vCPUs (AMD EPYC, Intel Xeon).", "r²SCAN relaxation and single point, in our DFT code, 5 runs (174 to 176 atoms): 300 to 812 s each on 8 vCPUs (AMD EPYC, Intel Xeon).", "the molecule O₂ in each method, in our DFT code (2 atoms): 76 s on one H200.", "single points in r²SCAN, HSE06, DD-PBE0, HISS, with the search for lower states, in our DFT code (174 atoms): 137 s on one H100.", "single points in HSE06, with the search for lower states, in our DFT code (174 atoms): 40 s on one H100."]}